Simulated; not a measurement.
{"material": "Hf0.5Zr0.5O2 with Sc on 6.25% of the cation sites, compensating vacancies on 1.56% of the O sites and uncompensated vacancies on 3.12% of the O sites, stress-free", "series": ["Hf0.5Zr0.5O2 with 2 Sc on cation sites, 1 anion vacancy and n uncompensated anion vacancies, in a cell of 32 formula units, stress-free: the number n changes", "Hf0.5Zr0.5O2 with 2 X on cation sites, 1 anion vacancy and 2 uncompensated anion vacancies, in a cell of 32 formula units, stress-free: the element X changes", "Fluorite oxides with 2 Sc on cation sites, 1 anion vacancy and 2 uncompensated anion vacancies, in a cell of 32 formula units, stress-free: the host changes"], "method": "Plane-wave PAW DFT in our DFT code, with static nuclei, in a neutral periodic cell of 32 formula units, Hf15Zr15Sc2O61. Structures were searched with the learned potential PET-MAD, which also proposed the steps, and relaxed on r²SCAN+rVV10's forces at the k-point (¼, ¼, ¼). Values in r²SCAN, PBEsol and LDA are each relaxed again in that functional, on its own lattice, and HSE06's are single points on the r²SCAN+rVV10 structures. Energies, gaps and charges are taken on four k-points that include Γ, after a search for lower electronic states, which also tries spin in the main method, and in the others if the gap is narrow. A gap is between the last filled and the first empty level there, a defect's included. The smooth cutoff is centred at 570 eV, or 510 eV in HSE06. The cell's edges are free and its angles held. The polar phase's long axis is a, its polar and spacer layers alternate along b, and its polar axis is c. Space groups are those of the pure oxides. The starting state was tested for a plateau by relaxing its atoms further, towards 0.001 eV/Å, and then its cell if they moved, and any fall of over 0.5 meV per formula unit was kept. The reversed states and any minimum on a route weren't tested so. The cations are in one fixed quasi-random arrangement. Coordinations are Hoppe's effective ones, with their weighted bond lengths. The dopants' and vacancies' sites aren't searched again in the reversed state, so it can differ in energy. Uniform reversal is a climbing elastic band on which the rows of anions along c are held in step, as is the ions' net shift along a and b. The atoms are otherwise free. A barrier is its top over the starting state. That top wasn't tested for a second unstable direction, so a lower way may lie beside it. The polarisation is half the charge that a reversal moves along c, by Berry phases. Those phases, and the images' and the reversed state's energies, are at (¼, ¼, ¼). The steepest slope is the field along c at which the band's own path would run downhill throughout. Nothing is relaxed in a field, so it only estimates the intrinsic coercive field. Real films switch by nuclei and moving walls, at lower fields. The free path holds no atoms, and its barrier depends on the cell's size. It was searched with PET-MAD, on which its way between the saddles rests. The other methods have only the saddle that is highest in the main one. PET-MAD would relax an uncompensated vacancy as a charged one, so it searched with those filled, and DFT refined the summits with them empty. So a path that begins at such a vacancy wasn't looked for.", "known_errors": ["The checks against measurements give mean differences, for r²SCAN+rVV10 unless another method is named. Our marks were set beforehand. A value's is in brackets, and changes between compositions or stresses have to be within 50% of their size, with 80% going the right way.", "The polarisation by the tetragonal route, against spontaneous ones inferred from Y-doped HfO2 films: 12% off on 3 values (mark 20%). This met our marks.", "That polarisation, against √3 times the remanent one of (111) HfO2 films with Ce, Y or Zr: 2.1 times as large on 5 values (mark 20%); the changes are 46% off; 2 of 2 go the right way. This missed our marks. A remanent value counts only the part of a film that is polar and switches.", "The steepest slope of a uniform reversal's energy against its polarisation, on the route where it's least, against the coercive fields along c of (111) HfO2 films with Ce, Y or Zr: 7.7 times as large on 5 values (mark 50%). This missed our marks. Films switch by nuclei and moving walls.", "Barriers have no measured values. Other dopants weren't checked, nor the effects of vacancies or strain.", "VASP's r²SCAN+rVV10 differs by 4% on 22 barriers (of 74 meV per formula unit on average).", "In undoped crystals, on 24 barriers (of 106 meV per formula unit on average), the differences from the RPA are 5% for r²SCAN+rVV10, 7% for r²SCAN, 5% for PBEsol, 9% for LDA and 12% for HSE06.", "The free path is searched twice, the second time harder, and the lower sound one is kept. ", "Our DFT code warns that the Berry phases' mesh is coarse, but 2×2×4 k-points changed 15 polarisations by 0.3% at most.", "Another quasi-random arrangement of the dopants changed 48 uniform barriers by 11% on average, and 37 meV per formula unit at most."], "starting_state": {"r²SCAN+rVV10": {"a_b_c_A": [5.241, 5.036, 5.059], "volume_per_cation_site_A3": 33.38, "by_element": {"Sc": {"coordination": 6.2, "bond_A": 2.134, "bader_charge_e": 2.11}, "Hf": {"coordination": 6.5, "bond_A": 2.126, "bader_charge_e": 2.66}, "Zr": {"coordination": 6.4, "bond_A": 2.137, "bader_charge_e": 2.59}, "O": {"coordination": 3.4, "bond_A": 2.132, "bader_charge_e": -1.36}}, "mean_anion_shifts_from_fluorite_A": {"tetragonal_along_a": 0.354, "polar_along_c": 0.277, "antipolar_along_c": 0.278}}, "gap_eV": {"r²SCAN+rVV10": 1.47, "HSE06": 2.07}}, "uniform_reversal": {"by the tetragonal structure": {"motion": "The threefold oxygens go back through their fluorite sites, and the same layers end polar.", "barrier_meV_per_formula_unit": {"r²SCAN+rVV10": 45.7, "r²SCAN": 48.0, "PBEsol": 45.2, "LDA": 43.1, "HSE06": 44.0}, "polarisation_uC_per_cm2": {"r²SCAN+rVV10": 49.6, "r²SCAN": 47.8, "PBEsol": 50.6, "LDA": 52.7}, "steepest_slope_as_a_field_there_and_back_MV_per_cm": {"r²SCAN": [11.6, 10.3], "PBEsol": [10.4, 9.7], "LDA": [9.9, 9.8]}, "reversed_state's_energy_meV_per_formula_unit": {"r²SCAN+rVV10": 11.7, "r²SCAN": 12.1, "PBEsol": 11.6, "LDA": 11.5}, "no_field": "In r²SCAN+rVV10 the band takes another way, or is too irregular for one.", "r²SCAN+rVV10": {"tetragonal_minimum": "yes", "anions'_mean_travel_against_the_cations_A": 0.555, "effective_charge_of_an_anion_over_that_travel_e": -1.95, "images": {"charge_switched_uC_per_cm2": [0.0, 7.8, 16.5, 27.1, 38.1, 50.1, 47.3, 56.1, 65.6, 74.0, 83.7, 91.8, 99.3], "energy_meV_per_formula_unit": [0.0, 8.6, 26.5, 34.8, 27.8, 24.0, 23.2, 29.0, 40.6, 45.7, 36.3, 20.0, 11.7], "largest_force_left_eV_per_A": 0.08}}, "top": {"r²SCAN+rVV10": {"a_b_c_A": [5.203, 5.061, 5.069], "volume_per_cation_site_A3": 33.37, "by_element": {"Sc": {"coordination": 6.1, "bond_A": 2.131, "bader_charge_e": 2.12}, "Hf": {"coordination": 6.2, "bond_A": 2.12, "bader_charge_e": 2.68}, "Zr": {"coordination": 6.1, "bond_A": 2.136, "bader_charge_e": 2.58}, "O": {"coordination": 3.3, "bond_A": 2.129, "bader_charge_e": -1.36}}, "mean_anion_shifts_from_fluorite_A": {"tetragonal_along_a": 0.293, "polar_along_c": -0.13, "antipolar_along_c": -0.109}}, "gap_eV": {"r²SCAN+rVV10": 1.41, "HSE06": 2.06}}}, "with the layers changing roles": {"motion": "The spacer layers turn polar as the polar ones turn into spacers. Halfway is the Pbcn structure, or the tetragonal one where the antipolar shift vanishes.", "barrier_meV_per_formula_unit": null, "polarisation_uC_per_cm2": {"r²SCAN+rVV10": 52.8, "r²SCAN": 50.9, "PBEsol": 53.4, "LDA": 55.5}, "steepest_slope_as_a_field_there_and_back_MV_per_cm": {"r²SCAN": [11.1, 6.0], "PBEsol": [10.8, 5.9], "LDA": [10.4, 6.2]}, "reversed_state's_energy_meV_per_formula_unit": {"r²SCAN+rVV10": 22.6, "r²SCAN": 23.1, "PBEsol": 20.5, "LDA": 19.2}, "no_field": "In r²SCAN+rVV10 the band takes another way, or is too irregular for one.", "antipolar_shift_near_halfway_A": {"r²SCAN+rVV10": 0.01, "r²SCAN": 0.04, "PBEsol": 0.01, "LDA": 0.0}, "r²SCAN+rVV10": {"anions'_mean_travel_against_the_cations_A": 0.548, "effective_charge_of_an_anion_over_that_travel_e": -2.11, "images": {"charge_switched_uC_per_cm2": [0.0, 5.3, 11.1, 17.0, 23.0, 31.5, 38.6, 46.1, 51.8, 59.0, 65.0, 73.8, 80.9, 87.0, 93.6, 100.1, 105.6], "energy_meV_per_formula_unit": [0.0, 4.6, 16.3, 29.1, 36.2, 34.9, 29.2, 25.9, 29.1, 37.2, 45.0, 47.5, 42.1, 33.5, 26.8, 28.2, 22.6], "largest_force_left_eV_per_A": 0.74}}, "top": {"r²SCAN+rVV10": {"a_b_c_A": [5.191, 5.064, 5.067], "volume_per_cation_site_A3": 33.3, "by_element": {"Sc": {"coordination": 6.0, "bond_A": 2.128, "bader_charge_e": 2.12}, "Hf": {"coordination": 6.3, "bond_A": 2.122, "bader_charge_e": 2.68}, "Zr": {"coordination": 6.2, "bond_A": 2.143, "bader_charge_e": 2.59}, "O": {"coordination": 3.3, "bond_A": 2.132, "bader_charge_e": -1.36}}, "mean_anion_shifts_from_fluorite_A": {"tetragonal_along_a": 0.283, "polar_along_c": -0.123, "antipolar_along_c": 0.094}}, "gap_eV": {"r²SCAN+rVV10": 1.09, "HSE06": 1.68}}}, "across the cation planes": {"motion": "The threefold oxygens go on through a plane of cations, by the Pbcm structure. That moves charge the opposite way to the other two routes.", "barrier_meV_per_formula_unit": {"r²SCAN+rVV10": 145.7, "r²SCAN": 160.3, "PBEsol": 144.9, "LDA": 137.0, "HSE06": 180.2}, "polarisation_uC_per_cm2": {"r²SCAN+rVV10": 66.5, "r²SCAN": 67.8, "PBEsol": 66.1, "LDA": 65.9}, "steepest_slope_as_a_field_there_and_back_MV_per_cm": {"r²SCAN+rVV10": [15.4, 14.6], "r²SCAN": [16.5, 15.8], "PBEsol": [15.7, 15.1], "LDA": [15.2, 14.7]}, "reversed_state's_energy_meV_per_formula_unit": {"r²SCAN+rVV10": 16.3, "r²SCAN": 16.5, "PBEsol": 14.9, "LDA": 15.2}, "r²SCAN+rVV10": {"anions'_mean_travel_against_the_cations_A": 0.719, "effective_charge_of_an_anion_over_that_travel_e": -2.02, "images": {"charge_switched_uC_per_cm2": [0.0, 7.3, 17.4, 31.5, 49.1, 68.4, 86.1, 101.9, 115.3, 125.4, 133.1], "energy_meV_per_formula_unit": [0.0, 7.2, 33.0, 77.7, 125.3, 145.5, 129.4, 90.7, 50.4, 24.2, 16.3], "largest_force_left_eV_per_A": 0.07}}, "top": {"r²SCAN+rVV10": {"a_b_c_A": [5.274, 5.0, 4.915], "volume_per_cation_site_A3": 32.4, "by_element": {"Sc": {"coordination": 5.4, "bond_A": 2.095, "bader_charge_e": 2.1}, "Hf": {"coordination": 6.0, "bond_A": 2.11, "bader_charge_e": 2.64}, "Zr": {"coordination": 6.0, "bond_A": 2.132, "bader_charge_e": 2.58}, "O": {"coordination": 3.1, "bond_A": 2.109, "bader_charge_e": -1.35}}, "mean_anion_shifts_from_fluorite_A": {"tetragonal_along_a": 0.386, "polar_along_c": 0.63, "antipolar_along_c": 0.629}}, "gap_eV": {"r²SCAN+rVV10": 1.07, "HSE06": 1.68}}}}, "easiest_uniform_route": {"r²SCAN+rVV10": "by the tetragonal structure", "r²SCAN": "by the tetragonal structure", "PBEsol": "by the tetragonal structure", "LDA": "by the tetragonal structure", "HSE06": "by the tetragonal structure"}, "lowest_free_path_found": {"search": "PET-MAD relaxed 14 paths, towards 3 reversed states. The one that was kept, by its r²SCAN+rVV10 top, began as the route by the tetragonal structure, taken as a moving front. It has 2 high summits in PET-MAD, of which r²SCAN+rVV10 refined 2.", "barrier_meV_per_formula_unit": {"r²SCAN+rVV10": 43.8, "r²SCAN": 43.5, "HSE06": 42.0}, "note": "Its rows of oxygen are in step at its top, as at a saddle of uniform reversal, though a single atom can lead the motion there.", "r²SCAN+rVV10": {"barrier_eV_per_cell": 1.4, "rows_of_oxygen_at_the_top": {"under a fifth of the way": 0, "on their way": 7, "over four fifths of the way": 1}}, "top": {"r²SCAN+rVV10": {"a_b_c_A": [5.2, 5.061, 5.069], "volume_per_cation_site_A3": 33.35, "by_element": {"Sc": {"coordination": 6.0, "bond_A": 2.13, "bader_charge_e": 2.12}, "Hf": {"coordination": 6.3, "bond_A": 2.123, "bader_charge_e": 2.67}, "Zr": {"coordination": 6.1, "bond_A": 2.135, "bader_charge_e": 2.58}, "O": {"coordination": 3.3, "bond_A": 2.129, "bader_charge_e": -1.36}}, "mean_anion_shifts_from_fluorite_A": {"tetragonal_along_a": 0.291, "polar_along_c": -0.124, "antipolar_along_c": -0.1}}, "gap_eV": {"r²SCAN+rVV10": 1.48, "HSE06": 2.14}}}, "changes": {"from": "Hf0.5Zr0.5O2 with Sc on 6.25% of the cation sites and compensating vacancies on 1.56% of the O sites, stress-free", "the barrier to uniform reversal by the tetragonal structure, in meV per formula unit": {"r²SCAN+rVV10": -1.3, "r²SCAN": 0.2, "PBEsol": 0.3, "LDA": 2.0, "HSE06": -1.4, "methods_agree_on_the_sign": "too close to tell"}, "the barrier to uniform reversal across the cation planes, in meV per formula unit": {"r²SCAN+rVV10": -3.6, "r²SCAN": 0.4, "PBEsol": -5.3, "LDA": -11.0, "HSE06": 2.5, "methods_agree_on_the_sign": "no"}, "the barrier on the lowest free path found, in meV per formula unit": {"r²SCAN+rVV10": -0.4, "r²SCAN": -1.6, "HSE06": -1.0, "methods_agree_on_the_sign": "too close to tell among these, but there is no value in PBEsol and LDA"}, "the polarisation that reverses by the tetragonal structure, in μC/cm²": {"r²SCAN+rVV10": -0.5, "r²SCAN": -0.6, "PBEsol": -0.1, "LDA": 0.1, "methods_agree_on_the_sign": "too close to tell"}, "the polarisation that reverses across the cation planes, in μC/cm²": {"r²SCAN+rVV10": -0.3, "r²SCAN": -0.1, "PBEsol": -0.5, "LDA": -0.7, "methods_agree_on_the_sign": "too close to tell"}}, "r²SCAN+rVV10_structure_at_the_top_by_the_tetragonal_structure": {"cell_A": [[10.405, 0.0, 0.0], [0.0, 10.122, 0.0], [0.0, 0.0, 10.139]], "fractional_positions": {"Sc": "0.9899 0.0064 0.0322; 0.2481 0.5147 0.2900", "Hf": "0.9897 0.0065 0.5272; 0.0051 0.2469 0.7803; 0.9907 0.5025 0.5252; 0.0104 0.7510 0.2720; 0.2338 0.2479 0.5268; 0.2362 0.7457 0.5302; 0.5081 0.2399 0.2876; 0.5044 0.2550 0.7722; 0.5098 0.5080 0.0156; 0.4876 0.5049 0.5202; 0.5013 0.7427 0.2747; 0.7612 0.0082 0.7776; 0.7338 0.2469 0.0329; 0.7428 0.2482 0.5279; 0.7424 0.7519 0.0289", "Zr": "0.0113 0.2511 0.2685; 0.9945 0.5053 0.0317; 0.0088 0.7506 0.7813; 0.2555 0.0024 0.2743; 0.2574 0.0020 0.7767; 0.2423 0.2260 0.0071; 0.2544 0.5035 0.7780; 0.2424 0.7414 0.0293; 0.4946 0.0025 0.0259; 0.4958 0.0071 0.5247; 0.5048 0.7520 0.7682; 0.7591 0.9999 0.2766; 0.7564 0.5024 0.2782; 0.7626 0.5128 0.7765; 0.7454 0.7496 0.5264", "O": "0.1428 0.1176 0.1462; 0.1012 0.1177 0.3945; 0.1419 0.1123 0.6433; 0.1110 0.1119 0.8953; 0.1088 0.3682 0.1306; 0.1573 0.3659 0.3873; 0.0815 0.3569 0.6286; 0.1609 0.3532 0.8720; 0.1418 0.6202 0.1516; 0.1014 0.6213 0.4007; 0.1434 0.6102 0.6485; 0.1087 0.6103 0.8995; 0.0936 0.8638 0.1290; 0.1661 0.8612 0.3783; 0.0833 0.8573 0.6239; 0.1721 0.8468 0.8720; 0.3902 0.1491 0.1404; 0.3564 0.1381 0.4031; 0.3951 0.1283 0.6635; 0.4089 0.3957 0.3646; 0.3395 0.3826 0.6333; 0.3996 0.3661 0.9104; 0.3944 0.6065 0.1504; 0.3555 0.6446 0.4021; 0.3921 0.6283 0.6501; 0.3624 0.6266 0.8999; 0.3438 0.8826 0.1283; 0.4193 0.9010 0.3664; 0.3405 0.8844 0.6226; 0.4171 0.8993 0.8707; 0.6392 0.1163 0.1588; 0.6438 0.1200 0.6486; 0.5934 0.1323 0.9043; 0.5770 0.3590 0.1299; 0.6614 0.3497 0.3732; 0.5844 0.3639 0.6249; 0.6555 0.3780 0.8855; 0.6466 0.6139 0.1432; 0.6027 0.6121 0.3931; 0.6426 0.6190 0.6448; 0.6106 0.6302 0.8949; 0.5887 0.8558 0.1314; 0.6575 0.8629 0.3827; 0.5914 0.8652 0.6316; 0.6636 0.8768 0.8887; 0.8881 0.1397 0.1490; 0.8456 0.1273 0.4038; 0.8945 0.1398 0.6477; 0.8477 0.1489 0.8952; 0.8401 0.3896 0.1261; 0.9094 0.3859 0.3783; 0.8325 0.3976 0.6252; 0.9163 0.4000 0.8734; 0.8937 0.6342 0.1529; 0.8522 0.6289 0.4020; 0.8961 0.6377 0.6500; 0.8592 0.6442 0.9019; 0.8426 0.8884 0.1288; 0.9127 0.8857 0.3806; 0.8352 0.8981 0.6256; 0.9186 0.9036 0.8697"}}, "notes_on_the_results": {"doubts": ["A force of 0.44 eV/Å is left in the top of the route with the layers changing roles, so its energy isn't given.", "In PBEsol and LDA no saddle was found near the free path's top, so it has no value there."]}, "run_times": ["tighter r²SCAN+rVV10 relaxations of the phases in our DFT code, 4 runs (93 atoms): 109 to 201 s each on 8 vCPUs (Intel Xeon).", "one route's r²SCAN+rVV10 relaxations and elastic bands in our DFT code, with starts and steps from PET-MAD, 3 runs (93 atoms): 1,478 to 8,538 s each on 8 vCPUs (AMD EPYC).", "a search for paths with PET-MAD, and its r²SCAN+rVV10 saddles in our DFT code, 2 runs (93 atoms): 1,652 to 2,238 s each on 16 vCPUs (AMD EPYC).", "r²SCAN+rVV10 single points in our DFT code, with a search for lower electronic states and Bader charges (93 atoms): 2,049 s on 16 vCPUs (AMD EPYC).", "the phases, bands and saddle relaxed again in r²SCAN, in our DFT code, with steps from PET-MAD (93 atoms): 7,782 s on 8 vCPUs (AMD EPYC).", "tighter r²SCAN relaxations of the phases in our DFT code (93 atoms): 417 s on 8 vCPUs (AMD EPYC).", "r²SCAN single points in our DFT code, with a search for lower electronic states (93 atoms): 948 s on 16 vCPUs (Intel Xeon).", "the phases, bands and saddle relaxed again in PBEsol, in our DFT code, with steps from PET-MAD (93 atoms): 3,605 s on 8 vCPUs (AMD EPYC).", "tighter PBEsol relaxations of the phases in our DFT code (93 atoms): 308 s on 8 vCPUs (Intel Xeon).", "PBEsol single points in our DFT code, with a search for lower electronic states (93 atoms): 94 s on 16 vCPUs (AMD EPYC).", "the phases, bands and saddle relaxed again in LDA, in our DFT code, with steps from PET-MAD (93 atoms): 5,585 s on 8 vCPUs (AMD EPYC).", "tighter LDA relaxations of the phases in our DFT code (93 atoms): 275 s on 8 vCPUs (Intel Xeon).", "LDA single points in our DFT code, with a search for lower electronic states (93 atoms): 106 s on 16 vCPUs (AMD EPYC).", "HSE06 single points in our DFT code, with a search for lower electronic states (93 atoms): 306 s on one H200.", "r²SCAN+rVV10 single points in our DFT code, with a search for lower electronic states and Berry phases (93 atoms): 1,622 s on 16 vCPUs (AMD EPYC).", "r²SCAN single points in our DFT code, with a search for lower electronic states and Berry phases (93 atoms): 1,593 s on 16 vCPUs (AMD EPYC).", "PBEsol single points in our DFT code, with a search for lower electronic states and Berry phases (93 atoms): 613 s on 16 vCPUs (Intel Xeon).", "LDA single points in our DFT code, with a search for lower electronic states and Berry phases (93 atoms): 532 s on 16 vCPUs (AMD EPYC)."]}